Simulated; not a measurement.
{"formula": "VW2Mo", "space_group": "F-43m", "property": "phonon-limited electrical resistivity", "method": {"name": "Harmonic phonons and their coupling to the electrons by linear response in PBEsol, with spin–orbit coupling, and then the Boltzmann equation, whose result our own script scales to the converged plasma energy", "program": "dft", "known_error": "In our tests on 16 heavy metals it gave 0.6 to 1.3 times the measured resistivities, and typically 0.85 times."}, "notes": ["W and Mo are ordered here on sites with like surroundings, over which a real sample may mix them at random. The resistivity is the ordered model's. Scattering by disorder is left out, and can far outweigh the phonons', so the disordered alloy's may be many times higher.", "The mesh of phonons stands for a supercell 13 Å wide. The electrons' smearing of 0.4 eV, with which the phonons were calculated, can hide a weak charge-density wave. For the sums over the Fermi surface, the phonons and their coupling were interpolated onto a much denser mesh.", "The wire is a square one along an edge of the cubic cell, whose walls scatter every electron diffusely. Wires in other directions may differ: in our two tests on cubic metals, they gave up to 7% more in NiAl, and about twice as much in ReO₃.", "In our tests on 19 superconductors, which were without spin–orbit coupling, λ in PBEsol missed the value inferred from experiment by a factor of 1.4 on average.", "It's in PBEsol since we don't run r²SCAN's linear response with spin–orbit coupling."], "caution": "Some of these results are doubtful; see the notes after them.", "values": {"resistivity_300K_microohm_cm": 4.7, "resistivity_rise_300K_percent_per_K": 0.39, "resistivity_77K_microohm_cm": 0.49, "resistivity_of_8nm_wire_along_best_of_three_axes_300K_microohm_cm": 16, "current_weighted_mean_free_path_300K_nm": 19, "drude_lifetime_300K_fs": 21, "electronic_thermal_conductivity_by_wiedemann_franz_300K_W_per_m_K": 150, "plasma_energy_eV": 6.9, "root_mean_square_fermi_speed_1e6_m_per_s": 0.78, "states_of_both_spins_at_fermi_level_per_eV_per_atom": 0.45, "electron_phonon_coupling_lambda": 0.21, "transport_electron_phonon_coupling": 0.21, "phonon_energy_below_which_half_of_the_transport_coupling_lies_meV": 27, "phonon_energy_below_which_half_of_the_resistivity_at_77K_lies_meV": 21}, "structure": {"cell": {"a": 6.236}, "sites": [["V", "4a", 0, 0, 0], ["W", "4b", 0.5, 0.5, 0.5], ["W", "4c", 0.25, 0.25, 0.25], ["Mo", "4d", 0.75, 0.75, 0.75]], "relaxed_in": "r²SCAN", "starting_structure": "a calculated one from the Open Quantum Materials Database"}, "ground_state": {"method": "r²SCAN", "program": "dft", "energy_above_hull_meV_per_atom": 2, "magnetic_order": "none"}, "notes_on_the_results": {"notes": ["The values aren't for the structure given, but for the one to which it relaxes again in PBEsol without spin–orbit coupling, where its volume is 1.7% smaller.", "In μΩ cm, the resistivity is 1207 times the transport coupling, λ_tr, over the square of the plasma energy in eV, times 0.92 for how fully 300 K excites the phonons, and times 0.96 for the rest: the current favours the states that scatter least, and the bands change within kT of the Fermi level. The rise with temperature and the value at 77 K are by Ziman's formula, which at 77 K lay 10 to 80% above the full Boltzmann equation in our tests.", "The mean free path isn't scaled to the converged plasma energy, and its convergence with the mesh for the Fermi surface wasn't checked. With an eighth of the points on the mesh for the Fermi surface, the resistivity comes out within 1%, and the wire's differs by under 1%. The full mesh's density of states is within 3% of the converged one. The phonons' own mesh wasn't refined. The phonons were calculated directly at none of the wavevectors that would double the primitive cell, so an instability there could be missed."]}, "run_times": {"this_property": ["PBEsol single point (4 atoms, 5×5×5 k-mesh): 2 s on 4 vCPUs (AMD EPYC).", "PBEsol relaxation, 2 runs (4 atoms): 5 s (9×9×9 k-mesh, 5 steps) and 9 s (15×15×15 k-mesh, 4 steps) on 4 vCPUs (AMD EPYC).", "PBEsol+SOC DFPT electron–phonon coupling with its ground state, Boltzmann resistivity and Eliashberg equations (4 atoms, 9×9×9 k-mesh, 3×3×3 q-mesh, 22×22×22 fine k- and q-mesh): 28 min on 60 vCPUs (Intel Xeon).", "Together these used 28 vCPU-hours."]}}